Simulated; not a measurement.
{"formula": "Li2V3WN6", "space_group": "C2/m", "property": "magnetic ground state among collinear orders", "method": {"name": "r²SCAN", "program": "dft", "known_error": "On metals of V to Ni other than oxides and halides in our tests, it told rightly whether a magnet has a net moment or is an antiferromagnet in 82 of 96, made strong magnets' net moments 14% too large on average, and gave moments to 13 of 22 that have no magnetic order. Its competing phases and elements may have used any of our builds. Put on one zero, their energies agreed within 0.13 meV per atom in nine of ten, but about one magnetic run in fifty ended in another state."}, "notes": ["The moments are spins alone, and a site's is that within a sphere whose radius is about 0.4 of its atom's shortest bond.", "A label such as V1 counts that element's sites, in the structure's order.", "The values with spin–orbit coupling rest on a further run, with no atom moved and the spins started along c. All the others leave it out.", "Moments that are too large can reverse the polarisation's sign, as they do in iron.", "In our tests r²SCAN made most magnetic metals' net moments too large, a few by over half. A weak moment can be several times too large, and even a large one may not be real."], "caution": "Some of these results are doubtful; see the notes after them.", "values": {"magnetic_order": "ferrimagnetic", "kind_of_order_is_decided_in_this_method": false, "net_moment_μB_per_formula_unit": 0.75, "magnetisation_T": 0.085, "site_moments_μB": {"V1": -0.43, "V2": 0.51, "N1": 0.04}, "spin_polarisation_at_fermi_level_percent": -38, "with_spin_orbit": {"sizes_of_spin_moments_μB": {"V": 0.48}, "net_spin_moment_μB_per_formula_unit": 0.74}, "without_it_on_the_same_k_points": {"sizes_of_spin_moments_μB": {"V": 0.48}, "net_spin_moment_μB_per_formula_unit": 0.74}, "list_of_orders": [{"order": "the ground state's order (spins opposed in all of the V1–V2 pairs at 2.73 Å, none of the V2–V2 pairs at 2.73 Å and none at 4.98 Å)", "energy_meV_per_magnetic_atom": 0}, {"order": "spins opposed in all of the V1–V2 pairs at 2.73 Å, none of the V2–V2 pairs at 2.73 Å and half at 4.98 Å", "energy_meV_per_magnetic_atom": 3.2}, {"order": "spins opposed in half of the V2–V2 pairs at 2.73 Å and 3/4 at 4.98 Å (0.2 μB on only 2/3 of the V)", "energy_meV_per_magnetic_atom": 17.2}]}, "structure": {"cell": {"a": 4.986, "b": 8.673, "c": 5.029, "beta": 108.42}, "sites": [["Li", "4g", 0, 0.163, 0], ["V", "2c", 0, 0, 0.5], ["V", "4h", 0, 0.3149, 0.5], ["W", "2b", 0, 0.5, 0], ["N", "4i", 0.2624, 0, 0.2671], ["N", "8j", 0.2496, 0.1648, 0.7482]], "relaxed_in": "r²SCAN", "starting_structure": "a calculated one from the Alexandria database"}, "ground_state": {"method": "r²SCAN", "program": "dft", "energy_above_hull_meV_per_atom": 2}, "notes_on_the_results": {"notes": ["By their coarse meshes of k-points, the list's energies can be several meV off.", "The polarisation is averaged over about 0.1 eV, and is negative since it favours the minority spin.", "The magnetic order is undecided, since the lowest states are too close to rank with confidence. One of them has opposed spins and no net moment, and the values are for another. Spins are opposed in all of the V1–V2 pairs at 2.73 Å and in none of the V2–V2 pairs at 2.73 Å.", "This is the lowest state found from 14 collinear starts. The list's distances and energies, per V, are from rougher runs with fewer k-points, on the structure relaxed from parallel spins. Some spins of a parallel start turned over by themselves, so there is no relaxed parallel state to compare with. The list leaves out the state without moments, which lies at +17.9.", "Without a U, r²SCAN may turn an insulating nitride with moments into a metal: in our tests HSE06 opened a gap of over 0.3 eV in 12 of 40 such metals."]}}